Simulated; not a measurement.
{"formula": "Gd3NCl6", "space_group": "P-1", "property": "electric field gradients and quadrupole couplings", "method": {"name": "r²SCAN", "program": "dft", "known_error": "In our tests on 74 crystals, none a known magnet or with a U, 83 quadrupole couplings lay typically 10% from the measured ones, but small ones can be far off, and in four salts with nearly degenerate d orbitals Fe's Mössbauer splittings were mostly 1.6 to 3 times too large."}, "notes": ["The gradients are for atoms at rest. Vzz is the tensor's principal value of largest size. A coupling is the size of eQVzz/h, for the isotope's tabulated quadrupole moment Q (Stone, IAEA, INDC(NDS)-0833, 2021). A site's number counts its element's sites in the structure's order.", "Spin–orbit coupling is left out, which can move the gradients at and beside Gd. In our tests it moved some heavy elements' by next to nothing, and Bi's in Bi₂Se₃ by over half.", "The gradient at Gd1, Gd2 and Gd3 is less sure than the known error says: in our tests on three metals, Gd's was 0.4 to 1.6 times the measured one.", "The gradients are those of the magnetic state, whose order, uneven filling of the orbitals or slight distortion can give a site a gradient or an asymmetry that the structure's symmetry forbids. Where it makes a site's atoms differ, the largest is given. An NQR line leaves out the hyperfine field of that order, which would split it.", "The remaining notes are on the crystal's structure and ground state.", "The gap of a halide in r²SCAN is typically 25 to 35% too narrow, by our tests.", "r²SCAN can choose the wrong magnetic order, or give one to a crystal that really has none."], "caution": "Some of these results are doubtful; see the notes after them.", "values": {"sites": {"Gd1": {"Vzz_1e21_V_per_m2": 21.8, "asymmetry": 0.75, "isotope": "155Gd", "quadrupole_coupling_size_MHz": 669, "highest_NQR_line_MHz": 365}, "Gd2": {"Vzz_1e21_V_per_m2": -20.2, "asymmetry": 0.29, "isotope": "155Gd", "quadrupole_coupling_size_MHz": 620, "highest_NQR_line_MHz": 314}, "Gd3": {"Vzz_1e21_V_per_m2": -15.7, "asymmetry": 0.65, "isotope": "155Gd", "quadrupole_coupling_size_MHz": 481, "highest_NQR_line_MHz": 257}, "N": {"Vzz_1e21_V_per_m2": 0.62, "asymmetry": 0.9, "isotope": "14N", "quadrupole_coupling_size_MHz": 0.306, "highest_NQR_line_MHz": 0.299}, "Cl1": {"Vzz_1e21_V_per_m2": -7.77, "asymmetry": 0.42, "Vzz_axis": "at 87° to its shortest bond (to Gd)", "isotope": "35Cl", "quadrupole_coupling_size_MHz": 15.3, "highest_NQR_line_MHz": 7.89}, "Cl2": {"Vzz_1e21_V_per_m2": 5.82, "asymmetry": 0.93, "Vzz_axis": "at 13° to its shortest bond (to Gd)", "isotope": "35Cl", "quadrupole_coupling_size_MHz": 11.5, "highest_NQR_line_MHz": 6.53}, "Cl3": {"Vzz_1e21_V_per_m2": -5.66, "asymmetry": 0.99, "isotope": "35Cl", "quadrupole_coupling_size_MHz": 11.2, "highest_NQR_line_MHz": 6.43}, "Cl4": {"Vzz_1e21_V_per_m2": -5.63, "asymmetry": 0.4, "Vzz_axis": "at 71° to its shortest bond (to Gd)", "isotope": "35Cl", "quadrupole_coupling_size_MHz": 11.1, "highest_NQR_line_MHz": 5.71}, "Cl5": {"Vzz_1e21_V_per_m2": -3.27, "asymmetry": 0.26, "Vzz_axis": "at 71° to its shortest bond (to Gd)", "isotope": "35Cl", "quadrupole_coupling_size_MHz": 6.47, "highest_NQR_line_MHz": 3.27}, "Cl6": {"Vzz_1e21_V_per_m2": -6.98, "asymmetry": 0.64, "Vzz_axis": "at 90° to its shortest bond (to Gd)", "isotope": "35Cl", "quadrupole_coupling_size_MHz": 13.8, "highest_NQR_line_MHz": 7.34}, "Cl7": {"Vzz_1e21_V_per_m2": -4.81, "asymmetry": 0.86, "Vzz_axis": "at 77° to its shortest bond (to Gd)", "isotope": "35Cl", "quadrupole_coupling_size_MHz": 9.51, "highest_NQR_line_MHz": 5.31}}}, "structure": {"cell": {"a": 7.13, "b": 8.183, "c": 9.791, "alpha": 75.6, "beta": 70.98, "gamma": 65.33}, "sites": [["Gd", "2i", 0.2597, 0.0829, 0.1254], ["Gd", "2i", 0.2822, 0.0676, 0.7232], ["Gd", "2i", 0.4108, 0.4114, 0.8152], ["N", "2i", 0.408, 0.1308, 0.8789], ["Cl", "1a", 0, 0, 0], ["Cl", "1c", 0, 0.5, 0], ["Cl", "2i", 0.1653, 0.7618, 0.2886], ["Cl", "2i", 0.1764, 0.7795, 0.7042], ["Cl", "2i", 0.2859, 0.3938, 0.5916], ["Cl", "2i", 0.3017, 0.0818, 0.4096], ["Cl", "2i", 0.4685, 0.3217, 0.1044]], "relaxed_in": "r²SCAN", "starting_structure": "a calculated one from the Materials Project"}, "ground_state": {"method": "r²SCAN", "program": "dft", "energy_above_hull_meV_per_atom": 0, "magnetic_order": "antiferromagnetic", "kind_of_order_is_decided_in_this_method": false}, "notes_on_the_results": {"notes": ["By Löwdin's projections, Cl1's p orbital along the axis of Vzz holds 1.90 electrons, and the two across it 1.77 each on average; Cl2's p orbital along the axis of Vzz holds 1.75 electrons, and the two across it 1.87 each on average; Cl6's p orbital along the axis of Vzz holds 1.90 electrons, and the two across it 1.78 each on average. These counts move charge from anions to cations, so they compare only between sites with like neighbours, and to about 0.03 electron. In our tests an imbalance of under 0.2 electron followed the gradient poorly.", "Where the asymmetry is near 1, Vzz's sign and axis say little.", "The remaining notes are on the crystal's structure and ground state.", "The magnetic order is undecided, since the lowest states are too close to rank with confidence."]}, "run_times": {"this_property": ["r²SCAN single point with electric field gradients (20 atoms, 90 k-points, spin-polarised): 2.3 min on 16 vCPUs (AMD EPYC).", "r²SCAN single point (20 atoms, 90 k-points, spin-polarised): 3.1 min on 16 vCPUs (AMD EPYC).", "Together these used 86 vCPU-minutes."]}}